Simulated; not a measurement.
{"formula": "C14H20N2NiO8S2", "space_group": "P-1", "property": "relaxed structure and formation energy", "method": {"name": "r²SCAN+rVV10", "program": "dft", "known_error": "On molecular and organic crystals with hydrogen in our tests, none with a Hubbard U, it put 14 formation energies 0.1 eV per atom below their measured enthalpies, and made volumes 5% too small, on average. Its competing phases and elements may have used any of our builds. Put on one zero, their energies agreed within 0.13 meV per atom in nine of ten, but about one magnetic run in fifty ended in another state."}, "notes": ["The hull is built from a list of measured and predicted phases of these elements, in the same method. Most of those were relaxed by a learned potential and then loosely by DFT, which in a few left the potential's cell as it was.", "In our tests the cohesive energies of 22 transition metals missed by 0.4 eV per atom on average, and a compound carries its elements' errors in proportion.", "The formation energy leaves out zero-point energy, which matters with so much hydrogen.", "The cohesive energy is relative to free atoms, and not to free molecules.", "An organic compound can lie far above the hull and still keep, since its bonds change only over high barriers.", "The groups are judged by their atoms' distances, and leave out bonds to metals.", "A label such as H1 counts that element's sites, in the structure's order.", "The formation energy is relative to N₂ molecules, H₂ molecules, ferromagnetic fcc Ni, graphite, O₂ molecules and orthorhombic S₈.", "Our list of phases has no other structure of this formula, so none was compared.", "Without a U, the gap in r²SCAN+rVV10 of a compound with moments on an open d shell can be several times too narrow.", "r²SCAN+rVV10 can choose the wrong magnetic order, or give one to a crystal that really has none."], "caution": "Some of these results are doubtful; see the notes after them.", "structure": {"cell": {"a": 6.234, "b": 6.768, "c": 11.776, "alpha": 93.06, "beta": 103.23, "gamma": 115.95}, "sites": [["N", "2i", 0.2147, 0.1223, 0.1709], ["H", "2i", 0.0865, 0.9768, 0.7613], ["H", "2i", 0.0764, 0.6861, 0.9123], ["H", "2i", 0.1204, 0.342, 0.8946], ["H", "2i", 0.162, 0.1336, 0.4481], ["H", "2i", 0.183, 0.643, 0.6767], ["H", "2i", 0.2815, 0.7932, 0.0349], ["H", "2i", 0.3457, 0.2888, 0.9071], ["H", "2i", 0.3909, 0.0878, 0.6235], ["H", "2i", 0.4223, 0.3618, 0.634], ["H", "2i", 0.4612, 0.7645, 0.8794], ["Ni", "1a", 0, 0, 0], ["C", "2i", 0.1149, 0.0972, 0.2619], ["C", "2i", 0.255, 0.1587, 0.3792], ["C", "2i", 0.3188, 0.6794, 0.2273], ["C", "2i", 0.3822, 0.7174, 0.6903], ["C", "2i", 0.4754, 0.7353, 0.3563], ["C", "2i", 0.463, 0.217, 0.1957], ["C", "2i", 0.4862, 0.749, 0.5949], ["O", "2i", 0.0861, 0.5725, 0.2035], ["O", "2i", 0.1906, 0.8292, 0.9647], ["O", "2i", 0.2258, 0.2923, 0.9472], ["O", "2i", 0.4419, 0.7501, 0.1544], ["S", "2i", 0.2788, 0.6715, 0.454]], "relaxed_in": "r²SCAN+rVV10", "before_relaxation": {"source": "a measured one from the Crystallography Open Database", "space_group": "P-1", "cell": {"a": 6.358, "b": 7.033, "c": 11.762, "alpha": 92.71, "beta": 103.44, "gamma": 115.12}, "sites": [["N", "2i", 0.2203, 0.115, 0.1729], ["H", "2i", 0.0381, 0.9693, 0.7483], ["H", "2i", 0.0891, 0.7139, 0.9122], ["H", "2i", 0.1377, 0.3317, 0.9167], ["H", "2i", 0.197, 0.1401, 0.444], ["H", "2i", 0.2173, 0.6573, 0.6784], ["H", "2i", 0.2585, 0.8124, 0.0284], ["H", "2i", 0.3544, 0.3065, 0.9217], ["H", "2i", 0.4304, 0.124, 0.6296], ["H", "2i", 0.4421, 0.352, 0.6348], ["H", "2i", 0.4702, 0.7731, 0.8666], ["Ni", "1a", 0, 0, 0], ["C", "2i", 0.1292, 0.0933, 0.2663], ["C", "2i", 0.2691, 0.1584, 0.3824], ["C", "2i", 0.3049, 0.6646, 0.2248], ["C", "2i", 0.384, 0.7216, 0.6904], ["C", "2i", 0.4609, 0.7247, 0.3533], ["C", "2i", 0.4625, 0.2085, 0.1968], ["C", "2i", 0.4802, 0.7479, 0.5937], ["O", "2i", 0.0806, 0.5613, 0.203], ["O", "2i", 0.177, 0.8258, 0.9636], ["O", "2i", 0.2259, 0.2716, 0.9432], ["O", "2i", 0.4213, 0.731, 0.1507], ["S", "2i", 0.2721, 0.6605, 0.4527]]}}, "values": {"formation_energy_eV_per_atom": -0.464, "energy_above_hull_meV_per_atom": 162, "cohesive_energy_eV_per_atom": 4.68, "band_gap_eV": 2.69, "gap_is_direct": false, "least_direct_gap_eV": 2.83, "density_g_per_cm3": 1.81, "volume_Å3_per_atom": 9.11, "magnetic_order": "ferromagnetic", "kind_of_order_is_decided_in_this_method": false, "net_moment_μB_per_formula_unit": 2.0, "covalent_groups_of_non_metals_per_formula_unit": {"C7H6NO2S": 2, "H2O": 4}, "dimensions_of_bonding": 0, "is_polar": false, "nearest_neighbours_Å": {"H–O": 0.98, "H–C": 1.08, "C–O": 1.26, "N–C": 1.34, "C–C": 1.38, "C–S": 1.74, "N–Ni": 2.04}, "neighbours": {"N": "2 C at 1.34 Å (118° apart) and 1 Ni at 2.04 Å", "H1, H4, H5, H8, H9 and H10": "1 C at 1.08 to 1.09 Å", "H2, H3 and H7": "1 O at 0.98 Å, facing 1 O at 1.75 to 1.87 Å (O–H···O 168 to 178°)", "H6": "1 O at 1.00 Å, facing 1 O at 1.65 Å (O–H···O 177°)", "Ni": "2 N at 2.04 Å and 4 O (2 at 2.07 and 2 at 2.09 Å) [NiN₂O₄ octahedron, angles 85 to 95°]", "C1 and C6": "1 H at 1.08 to 1.09 Å, 1 N at 1.34 Å and 1 C at 1.38 Å (N–C–C 123°)", "C2 and C4": "1 H at 1.08 Å and 2 C at 1.38 to 1.40 Å (C–C–C 119°)", "C3": "2 O at 1.26 Å (126° apart) and 1 C at 1.53 Å", "C5": "2 H at 1.09 Å (109° apart), 1 C at 1.53 Å and 1 S at 1.80 Å (C–C–S 110°)", "C7": "2 C at 1.40 Å (118° apart) and 1 S at 1.74 Å", "O1 and O4": "1 C at 1.26 Å", "O2 and O3": "2 H at 0.98 to 1.00 Å (106 to 107° apart) and 1 Ni at 2.07 to 2.09 Å", "S": "2 C at 1.74 and 1.80 Å (104° apart)"}, "lowest_mixture_of_other_formulas": [{"formula": "H2O", "space_group": "R-3", "share_of_atoms": 0.34, "formation_energy_eV_per_atom": -1.067, "structure_is_from": "the Materials Project"}, {"formula": "C", "share_of_atoms": 0.284}, {"formula": "(NH4)2CO3·H2O", "space_group": "Pnma", "share_of_atoms": 0.241, "formation_energy_eV_per_atom": -0.855, "structure_is_from": "OQMD"}, {"formula": "(NH4)2S", "space_group": "Fm-3m", "share_of_atoms": 0.078, "formation_energy_eV_per_atom": -0.377, "structure_is_from": "OQMD"}, {"formula": "NiS2", "space_group": "Pa-3", "share_of_atoms": 0.032, "formation_energy_eV_per_atom": -0.46, "structure_is_from": "the Materials Project"}, {"formula": "Ni3S4", "space_group": "Fd-3m", "share_of_atoms": 0.025, "formation_energy_eV_per_atom": -0.506, "structure_is_from": "the Materials Project"}], "energy_above_that_mixture_meV_per_atom": 162}, "measured": ["Measured at an unlisted temperature: a = 6.358 Å, b = 7.033 Å, c = 11.762 Å, α = 92.71°, β = 103.44° and γ = 115.12° (Wang et al., Acta Crystallographica E, 2011; COD 2230256). The relaxed volume is 6.3% smaller. In the measured cell, the relaxed fractional coordinates put every atom but H within 0.16 Å of its measured place, and every H within 0.30 Å. A measured place of H is often rough, above all where it was found with X-rays, which hardly see H and put it too near the atom that it is bonded to.", "Measured: volume 9.72 Å³/atom (296 K, diffraction)."], "notes_on_the_results": {"notes": ["DFT reaches this structure both by itself and after a learned potential has taken the relaxation's first steps. No distortion of lower symmetry was looked for, except any that an order of spins or orbitals brings, so the crystal may be unstable against one.", "Another state ties with parallel spins, which are shown by convention.", "The lowest orders that were compared lie within 1 meV per magnetic atom of each other, so in this method the crystal would order only below about 10 K, if at all, unless other pairs of spins couple more strongly.", "Its volume ends 6% smaller than in the measured structure from which it began. The calculation leaves out thermal and zero-point expansion.", "The strongest bonds, judged by their lengths, form separate NiC₁₄O₈N₂H₂₀S₂ groups, and the shortest contact between those is H–O at 1.65 Å. Between atoms other than H it is O–O at 2.64 Å.", "The magnetic order is undecided, since the lowest states are too close to rank with confidence.", "The gap depends on the order: in r²SCAN+rVV10 and on the same k-points, another state, with opposed spins and no net moment, has a gap that is 0.06 eV wider.", "The band gap is indirect, from the zone-boundary point k = (0, 0.5, −0.5) to the zone-boundary point k = (0.5, 0, 0). Both edges of the gap belong to the majority spin. The least direct gap within one spin lies at the zone-boundary point k = (0.5, 0, 0). Here k is in the reciprocal axes of the conventional cell."]}, "run_times": {"relaxation_and_ground_state": ["The learned potential PET-OMat, first guess at the structure, which DFT may not use (47 atoms): 14 s on 4 vCPUs (Intel Xeon).", "r²SCAN+rVV10 single point, 19 runs: from 6 s (47 atoms, 18 k-points, light settings) to 32 s (47 atoms, 108 k-points, spin-polarised) on 16 vCPUs (AMD EPYC), summing to 4.0 min.", "r²SCAN+rVV10 relaxation, 5 runs (spin-polarised): from 17 s (47 atoms, 24 k-points, 2 steps) to 60 s (47 atoms, 24 k-points, 15 steps) on 16 vCPUs (AMD EPYC), summing to 3.2 min.", "r²SCAN+rVV10 single point with band energies, 3 runs (47 atoms, 108 k-points, spin-polarised): from 44 s (bands at 15 k-points) to 68 s (bands at 114 k-points) on 16 vCPUs (AMD EPYC), summing to 2.8 min.", "Together these used 2.7 vCPU-hours."]}}